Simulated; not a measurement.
{"step": "MoCp2* + H* → Mo(Cp)* + CpH*", "abbreviations": {"CpH": "cyclopentadiene, C5H6", "Cp": "cyclopentadienyl, C5H5"}, "face": "Mo(110)", "about": "Part of a network of reactions for the thermal atomic layer deposition of Mo on itself. The slab was cut from the crystal at rev-vdW-DF2's lattice (a = 3.149 Å), and is 6.7 Å thick, with its lowest 50% of atoms held. In rev-vdW-DF2's tests of this slab with Cl, CO and an adatom, a finer k-mesh than the energies' moved an energy of adsorption by up to 0.03 eV (1.5%), a wider cell (where the site was the same) by 0.02 eV (0.8%), and more held layers by 0.02 eV (0.9%), where the percentages are of those energies' mean size. ", "method": "Plane-wave PAW DFT in our DFT code. rev-vdW-DF2 made the structures and vibrations, from starts that learned potentials proposed, and r²SCAN+rVV10, optB88-vdW and RPBE are single points on those structures. optB88-vdW is close kin to rev-vdW-DF2, so their agreement shows little, and RPBE has no dispersion, so it binds large fragments too weakly. A star marks what is adsorbed. Each fragment is alone in its cell on a clean face, where a film that grows is crowded and rough. Energies are electronic, with no zero-point energy unless they say so. The slab is Mo100, with its lowest 50 atoms held, in a cell of 1.75 nm² by 25 Å, with a dipole correction. Its k-mesh is 2×2 shifted for structures and 3×3 for energies, which are extrapolated from a Gaussian smearing of 0.2 eV. Each energy had a search for lower electronic states. rev-vdW-DF2's also tested for a magnet, and the other methods have spin only where it found one. Wavenumbers are with the slab held still, so by the reduced mass the stretch of a bond to one of its atoms is too low, by up to about half where that atom is much the lighter. Reactants and products are each at their lowest found, and apart, from runs that aren't among those timed here. Atoms count as bonded within 1.22 times the sum of their covalent radii plus 0.1 Å, and hollows of different stacking aren't told apart.", "search": "The learned potential PET-MAD began 32 scans, and refined the lowest. Another learned potential climbed from 32 copies of the lowest tops. DFT tried 3 of the lowest paths, and a lower one may exist. Moves between sites and conformers are taken to be faster than the step. One calculator jumped between all these structures, which is the likely cause of any warning on its trajectory's energy.", "known_errors": ["Against 15 barriers of small molecules on Ru, Rh, Ir and NiAl, derived from measurements (three are those of functionals that match molecular beams, one of them RPBE), the mean absolute error was 0.41 eV (46% of the mean size) in rev-vdW-DF2, 0.50 (55%) in r²SCAN+rVV10, 0.35 (39%) in optB88-vdW and 0.16 (18%) in RPBE. On average rev-vdW-DF2 put the 7 from the gas 0.56 eV (77%) too low, the 5 splittings on the surface 0.29 eV (31%) too low and the 3 recombinations 0.28 eV (22%) too high. In rev-vdW-DF2, 29 differences between them of over 0.2 eV (0.87 on average) were 58% off, and 86% had the right sign. So rev-vdW-DF2 missed our pass mark (0.2 eV and 25%, with differences under 50% off and 85% right in sign). RPBE met it. Trends between faces are barely tested. No measured case had a halogen, a precursor or a large ligand, or was on Mo or a silicide.", "In all 26 whole reactions that were checked against tabulated enthalpies (of metal halides, carbonyls and RuO₄), all four methods put the way from the gaseous precursor to the film too far uphill, by a mean 1.6 to 1.9 eV a molecule (47% to 57% of the mean size). Their spread doesn't show this error, and how it's shared among the steps is unknown.", "A random 162 steps were searched again on PET-MAD alone, about three times as hard and from another seed. In rev-vdW-DF2 its top was over 0.1 eV lower (about 14% of a typical barrier) in 24, and that much higher in 11. Only 10 of the lower ones were converged saddles that lead to the products, and those were at most 0.5 eV lower.", "As a test of the program alone, VASP made r²SCAN+rVV10 single points on the same structures for 1099 steps of smaller fragments without spin. Its barriers differed from our DFT code's by a mean 0.004 eV (0.6% of their mean size), and by at most 0.03."], "outcome": "The top is a saddle that was converged on DFT's forces, with a negative curvature along its mode. DFT relaxations from its two sides gave the structures before and after it. Those could stop at 0.05 eV/Å, so either may be a shelf and no true minimum. It's the highest point of a path of several stages, not all of which DFT followed.", "top_above_the_reactants_eV": {"rev-vdW-DF2": 1.66, "r²SCAN+rVV10": 1.78, "optB88-vdW": 1.53, "RPBE": 1.45, "range": "0.33 eV, 21% of their mean size (0.25 eV without RPBE)"}, "reaction_energy_eV": {"rev-vdW-DF2": 0.58, "r²SCAN+rVV10": 0.64, "optB88-vdW": 0.6, "RPBE": 0.78, "range": "0.20 eV, 31% of their mean size (0.06 eV without RPBE)", "signs": "agree"}, "rates": {"about": "By transition-state theory, at kT/h over the highest in free energy of the top and the two sides, with no tunnelling, diffusion or count of equivalent paths. Where two fragments meet, a constant is per site, and is to be multiplied by both coverages. The adsorbate's atoms vibrate harmonically on a rigid slab, with imaginary modes and those under 50 cm⁻¹ raised to that, which understates the entropy of what is loosely bound.", "°C": [200, 300, 400], "forward": {"rev-vdW-DF2_zero_point_change_to_the_top_eV": 0.13, "rev-vdW-DF2_prefactor_over_the_top_at_300_°C_per_s": "7.1e+12", "log10_rate_constant_per_s": {"rev-vdW-DF2": [-6.3, -2.9, -0.6], "r²SCAN+rVV10": [-7.5, -3.9, -1.5], "optB88-vdW": [-4.9, -1.8, 0.4], "RPBE": [-4.0, -1.0, 1.0], "range": [3.5, 2.9, 2.5], "range_without_RPBE": [2.6, 2.1, 1.9]}}, "backward": {"rev-vdW-DF2_zero_point_change_to_the_top_eV": 0.05, "rev-vdW-DF2_prefactor_over_the_top_at_300_°C_per_s": "1.4e+13", "log10_rate_constant_per_s": {"rev-vdW-DF2": [1.1, 3.2, 4.7], "r²SCAN+rVV10": [0.5, 2.7, 4.3], "optB88-vdW": [2.7, 4.5, 5.8], "RPBE": [5.5, 6.9, 7.8], "range": [5.0, 4.2, 3.5], "range_without_RPBE": [2.2, 1.8, 1.5]}}}, "in_rev-vdW-DF2": {"apart": {"MoCp2*": "Mo to 4 Mo; C to 1 Mo (×4); C to 2 Mo; C to 3 Mo; H to 1 Mo", "H*": "H to 3 Mo", "Mo(Cp)*": "Mo to 4 Mo; C to 1 Mo; C to 2 Mo (×4)", "CpH*": "C to 1 Mo (×2); C to 2 Mo (×2)"}, "along_the_path": {"before": {"eV_against_the_top_on_the_structures_mesh": -0.36, "parting_Mo1–C20_Å": 2.29, "forming_C18–H22_Å": 1.1, "bonded": "Mo to 3 Mo; C to 3 Mo; C to 2 Mo; C to 1 Mo (×2)"}, "top": {"eV_against_the_top_on_the_structures_mesh": 0.0, "parting_Mo1–C20_Å": 2.88, "forming_C18–H22_Å": 1.11, "bonded": "Mo to 5 Mo; C to 1 Mo (×3); C to 3 Mo; C to 2 Mo"}, "after": {"eV_against_the_top_on_the_structures_mesh": -0.43, "parting_Mo1–C20_Å": 4.08, "forming_C18–H22_Å": 1.11, "bonded": "Mo to 4 Mo; C to 3 Mo; C to 2 Mo; C to 1 Mo (×2)"}}, "at_the_top": {"bonds_to_the_slab_Å": {"Mo1–Mo(s)": [2.46, 2.62, 2.81, 3.44, 3.45], "C10–Mo(s)": [2.67], "C12–Mo(s)": [2.3, 2.5, 2.68], "C14–Mo(s)": [2.3, 2.4], "C16–Mo(s)": [2.21], "C20–Mo(s)": [2.22]}, "own_bonds_Å": {"Mo1–C2": 2.31, "Mo1–C4": 2.39, "C2–C4": 1.42, "Mo1–C6": 2.41, "C4–C6": 1.43, "Mo1–C8": 2.35, "C6–C8": 1.42, "Mo1–C10": 2.25, "C2–C10": 1.44, "C8–C10": 1.45, "C12–C14": 1.52, "C14–C16": 1.48, "C16–C18": 1.53, "C12–C20": 1.5, "C18–C20": 1.53}, "bader_charge_e": -1.01, "bader_charges_e": {"Mo1": 0.55, "C2": -0.13, "C4": -0.13, "C6": -0.12, "C8": -0.12, "C10": -0.24, "C12": -0.35, "C14": -0.33, "C16": -0.23, "C18": 0.05, "C20": -0.27}, "work_function_eV": {"clean": 4.84, "with_it": 4.11}, "d_band_centre_of_the_bonded_atoms_when_clean_eV": -0.2, "largest_move_of_a_slab_atom_Å": 0.23, "wavenumbers_cm-1": "62i 55 75 77 112 122 131 155 188 249 276 316 324 334 347 395 468 559 571 640 666 695 737 754 762 794 806 810 838 859 870 879 890 904 934 947 974 976 996 1018 1026 1041 1084 1096 1131 1139 1182 1218 1230 1265 1306 1336 1386 1396 1425 2792 2820 2822 2832 2881 2912 3004 3125 3134 3143 3148", "structure_Å": "Mo1 0.00 0.00 1.96; C2 1.70 0.23 3.51; H3 2.61 -0.36 3.44; C4 0.55 -0.06 4.28; H5 0.39 -0.95 4.88; C6 -0.39 1.00 4.11; H7 -1.38 1.06 4.56; C8 0.17 1.97 3.23; H9 -0.27 2.92 2.95; C10 1.46 1.48 2.82; H11 2.24 2.08 2.31; C12 -3.08 -2.59 1.86; H13 -2.55 -3.49 2.24; C14 -4.59 -2.55 1.98; H15 -5.12 -3.38 2.49; C16 -4.96 -1.16 2.36; H17 -5.90 -1.04 2.91; C18 -3.73 -0.48 2.94; H19 -3.72 -0.60 4.05; C20 -2.56 -1.26 2.33; H21 -1.66 -1.36 2.96; H22 -3.69 0.61 2.74; Mo(s) 1.70 1.34 0.16; Mo(s) 2.60 -1.21 0.06; Mo(s) -2.68 -1.14 0.12; Mo(s) -1.00 1.45 0.02; Mo(s) -0.07 -1.31 -0.12; Mo(s) -4.64 -3.74 0.02; Mo(s) -1.89 -3.78 0.02; Mo(s) -5.54 -1.22 0.23"}}, "notes": ["Whatever has over nine atoms other than H is in a wider cell than the rest. Each energy is taken against its own cell's clean slab."], "doubts": ["Some of these results are doubtful; see the notes after them."], "notes_on_the_results": {"doubts": ["MoCp2* has a ring that lies on the slab, and holds its Mo by only one carbon, so it's well on the way to splitting.", "Mo(Cp)* has a ring that lies on the slab, and holds its Mo by only one carbon, so it's well on the way to splitting."]}, "run_times": ["a search for a fragment's poses with the learned potential PET-MAD (121 atoms): 434 s on 16 vCPUs (AMD EPYC).", "a search for a step's saddles with the learned potential PET-MAD (122 atoms): 1,813 s on 16 vCPUs (AMD EPYC).", "rev-vdW-DF2 search for a saddle and its ends in our DFT code, with the learned potential PET-MAD choosing the steps (122 atoms): 2,831 s on 16 vCPUs (AMD EPYC).", "rev-vdW-DF2 relaxation of a slab in our DFT code (100 atoms): 112 s on 16 vCPUs (AMD EPYC).", "rev-vdW-DF2 single point on a slab in our DFT code, with a search for lower electronic states, 3 runs (100 to 122 atoms): 64 to 610 s each on 16 vCPUs (AMD EPYC).", "r²SCAN+rVV10 single point on a slab in our DFT code, with a search for lower electronic states, 2 runs (100 to 122 atoms): 253 to 271 s each on 16 vCPUs (AMD EPYC).", "optB88-vdW single point on a slab in our DFT code, with a search for lower electronic states, 2 runs (100 to 122 atoms): 78 to 105 s each on 16 vCPUs (AMD EPYC).", "RPBE single point on a slab in our DFT code, with a search for lower electronic states, 2 runs (100 to 122 atoms): 63 to 86 s each on 16 vCPUs (AMD EPYC).", "searches for saddles and their ends with a learned potential, and not DFT (122 atoms): 26 s on one shared H100.", "rev-vdW-DF2 force constants of an adsorbate by finite differences in our DFT code, 4 runs (122 atoms): 985 to 1,589 s each on 16 vCPUs (AMD EPYC)."]}